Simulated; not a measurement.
{"formula": "Mg15In4Sn", "space_group": "P4/mmm", "property": "Mössbauer parameters", "of": {"nucleus": "119Sn"}, "method": {"name": "r²SCAN", "program": "dft", "known_error": "In our tests its isomer shifts missed 27 measured ones by 0.12 mm/s on average, and its splittings were typically a quarter off, and too large for tin(II)."}, "notes": ["The parameters are for atoms at rest. Velocities are for the γ ray of 23.87 keV. The splitting has the sign of eQVzz, for the excited level's tabulated quadrupole moment Q of −132 mb (Stone, IAEA, INDC(NDS)-0833, 2021).", "The isomer shift is against CaSnO₃ or SnO₂, from the density at the nucleus by a straight line that is fitted to the measured shifts of 27 sites. How well it ranks similar crystals hasn't been tested.", "Spin–orbit coupling is left out, which can move the gradients at and beside In and Sn. In our tests it moved some heavy elements' by next to nothing, and Bi's in Bi₂Se₃ by over half."], "structure": {"cell": {"a": 4.454, "c": 22.373}, "sites": [["Mg", "1a", 0, 0, 0], ["Mg", "2e", 0, 0.5, 0.5], ["Mg", "2g", 0, 0, 0.1997], ["Mg", "2g", 0, 0, 0.3998], ["Mg", "4i", 0, 0.5, 0.1004], ["Mg", "4i", 0, 0.5, 0.2996], ["In", "2h", 0.5, 0.5, 0.2003], ["In", "2h", 0.5, 0.5, 0.4], ["Sn", "1c", 0.5, 0.5, 0]], "relaxed_in": "r²SCAN", "starting_structure": "a calculated one from the Alexandria database"}, "values": {"sites": {"Sn": {"isomer_shift_mm_per_s": 2.05, "quadrupole_splitting_mm_per_s": -0.2, "Vzz_1e21_V_per_m2": 2.37, "asymmetry": 0, "Vzz_axis": "along c"}}}, "ground_state": {"method": "r²SCAN", "program": "dft", "energy_above_hull_meV_per_atom": 12, "magnetic_order": "none"}, "notes_on_the_results": {"notes": ["At Sn, a coarser mesh of k-points changes the quadrupole splitting by 0.04 mm/s.", "By Löwdin's projections, Sn's valence shell holds 1.81 s and 4.19 p electrons, of which the p orbital along the axis of Vzz holds 1.38 electrons, and the two across it 1.41 each on average. These counts move charge from anions to cations, so they compare only between sites with like neighbours, and to about 0.03 electron. In our tests an imbalance of under 0.2 electron followed the gradient poorly. In a few test crystals an s electron was worth about +3.6 mm/s of shift, and a p electron −0.4."]}, "run_times": {"this_property": ["r²SCAN single point with electric field gradients, 2 runs (20 atoms): 11 s (256 k-points) and 18 s (392 k-points) on 16 vCPUs (AMD EPYC).", "r²SCAN single point (20 atoms, 484 k-points): 41 s on 16 vCPUs (AMD EPYC).", "Together these used 19 vCPU-minutes."]}}